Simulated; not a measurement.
{"formula": "TeO2", "space_group": "Ima2", "property": "piezoelectric response", "method": {"name": "r²SCAN, from the Berry phases and stresses of strained cells, the Born charges and the vibrations at Γ, at 0 K", "program": "dft", "known_error": "In our tests of r²SCAN on three crystals like wurtzite, d₃₃ was 2 to 20% from the measured one, and a soft crystal's coefficients, or those whose electrons' and atoms' parts largely cancel, can be much further off."}, "notes": ["The coefficients are the independent ones of one domain, in Voigt's notation, with x along a and y in the plane of a and b. e is for a held strain, and d for a free crystal.", "The values leave out spin–orbit coupling.", "The remaining notes are on the crystal's structure and ground state.", "The gap in r²SCAN is typically 20 to 30% too narrow, by our tests.", "With spin–orbit coupling a gap in r²SCAN is usually too narrow, so it needn't be nearer the real one than the gap without."], "caution": "Some of these results are doubtful; see the notes after them.", "structure": {"cell": {"a": 6.885, "b": 13.096, "c": 4.502}, "sites": [["Te", "4b", 0.25, 0.127, 0], ["Te", "4b", 0.25, 0.6437, 0.2071], ["O", "4b", 0.25, 0.5146, 0.517], ["O", "4b", 0.25, 0.7048, 0.5908], ["O", "8c", 0.0556, 0.148, 0.7104]], "relaxed_in": "r²SCAN", "starting_structure": "a calculated one from the Alexandria database"}, "values": {"largest_longitudinal_e_C_per_m2": 0.64, "largest_longitudinal_d_pC_per_N": null, "largest_shear_d_pC_per_N": null, "size_of_hydrostatic_d_pC_per_N": 9.8, "largest_longitudinal_g_mV_m_per_N": 178, "largest_thickness_coupling_k2_percent": 4.8, "largest_shear_thickness_coupling_k2_percent": 31.7, "largest_clamped_film_e31f_C_per_m2": 1.3, "largest_harvesting_figure_GPa": 10.0, "e_C_per_m2": {"e15": -0.98, "e24": -0.35, "e31": 0.14, "e32": 0.17, "e33": 0.36}, "d_pC_per_N": null, "elastic_constants_GPa": {"C11": 177, "C12": 2.8, "C13": 15.6, "C22": 84.8, "C23": 6.5, "C33": 42.3, "C44": 28.5, "C55": 8.9, "C66": 15.7}}, "ground_state": {"method": "r²SCAN", "program": "dft", "energy_above_hull_meV_per_atom": 35, "magnetic_order": "none"}, "notes_on_the_results": {"notes": ["Strain coefficients, for a free crystal, as calculated but too unsure to count: d₁₅ = −110, d₂₄ = −12.2, d₃₁ = 0.0, d₃₂ = 1.3 and d₃₃ = 8.4 pC/N.", "The longitudinal e is largest in size along (x, y, z) = (0.85, 0.00, 0.53), at −0.64 C/m². Of that, +0.21 comes from the electrons with the atoms held, and −0.85 from the atoms' shifts, to which the vibration at 571 cm⁻¹ (84% O and 16% Te, by kinetic energy) gives −0.90.", "A plate's most nearly longitudinal thickness vibration has a coupling k² of up to 4.8%, with the plate's normal along c. Along it, the static permittivity with the cell held is 7.0, and the stiffness against stretching is 42 GPa. A shear thickness vibration's k² is up to 31.7%, with the normal along a. Its motion is along (x, y, z) = (0.00, 0.00, 1.00), with an e of 0.98 C/m² in size and a stiffness at zero field of 8.9 GPa. The static permittivity along that normal is 26.3.", "In a film that its substrate holds in the plane, the transverse coefficient e₃₁,f, which is the charge on its faces for a stretch in the plane, is up to 1.30 C/m² in size, with the film's normal along (x, y, z) = (0.86, 0.00, 0.52). With that normal, e₃₁,f is +1.30 C/m² for a stretch along (x, y, z) = (−0.52, 0.00, 0.86), against +0.20 for one across that. Of the +1.30, −0.35 comes from the electrons with the atoms held, and +1.65 from the atoms' shifts, to which the vibration at 571 cm⁻¹ (84% O and 16% Te, by kinetic energy) gives +1.45. The harvesting figure e₃₁,f²/ε is up to 10.0 GPa, with the normal along (x, y, z) = (0.59, 0.00, 0.81), where e₃₁,f is 1.12 C/m² in size and the film's relative permittivity is 14.0.", "The strain coefficients d are too unsure to count one by one, since together they would change by more than a quarter with C₁₁, C₂₂, … C₆₆ each 1 GPa stiffer and the vibrations stiffer by their likely error. Most of that change comes from the vibrations, the lowest of which is at 35 cm⁻¹. So stiffened, the largest longitudinal d would be 29.5 pC/N and the largest shear coefficient would be 80.4 pC/N. A plate's largest voltage coefficient g is less sensitive, and is 178 mV m/N in size, with the field along (x, y, z) = (0.70, 0.00, 0.71). The hydrostatic coefficient, which is the polarisation that an equal pressure on all sides gives, is less sensitive, and is 9.8 pC/N in size. For a field along the polar axis, in whichever sense gives the larger result, the least of the three principal strain coefficients is 0.0 pC/N. That is no further from zero than its error of 0.8 pC/N, so its sign isn't settled.", "Those oversensitive figures came out as follows: the largest longitudinal d 41.0 pC/N and the largest shear coefficient 110.4 pC/N.", "The remaining notes are on the crystal's structure and ground state.", "The crystal lies 35 meV per atom above another structure of this formula, a measured one (COD 1520934) in space group P2_12_12_1.", "Another structure of this formula, a measured one (COD 1530871) in space group P4_32_12, lies 34 meV per atom below the crystal."]}, "run_times": {"this_property": ["r²SCAN DFPT Γ-point phonons, permittivity and Born charges with their ground state (12 atoms, 48 k-points, 324-point k-mesh for the density and further k-points of its own for the field's response): 49 s on 16 vCPUs (AMD EPYC).", "r²SCAN single point with Berry-phase polarisation, 7 runs (12 atoms, 6×6×6 k-mesh): 54 to 72 s each on 4 vCPUs (AMD EPYC), summing to 7.4 min.", "Together these used 43 vCPU-minutes."]}}